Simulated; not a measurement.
{"formula": "C16H8Cl2CuN2O4", "space_group": "P2_1", "property": "magnetic ground state among collinear orders", "method": {"name": "r²SCAN+rVV10", "program": "dft", "known_error": "On insulators without a U in our tests, it told rightly whether a magnet has a net moment or is an antiferromagnet in 124 of 135, missed measured ordered moments by 0.4 μB on average, and gave an order to 9 of 22 that really have none. Its competing phases and elements may have used any of our builds. Put on one zero, their energies agreed within 0.13 meV per atom in nine of ten, but about one magnetic run in fifty ended in another state."}, "notes": ["The moments are spins alone, and a site's is that within a sphere whose radius is about 0.4 of its atom's shortest bond.", "A label such as N1 counts that element's sites, in the structure's order.", "This is the lowest state found from 13 collinear starts.", "Without a U, the gap in r²SCAN+rVV10 of a compound with moments on an open d shell can be several times too narrow."], "caution": "Some of these results are doubtful; see the notes after them.", "values": {"magnetic_order": "ferromagnetic", "kind_of_order_is_decided_in_this_method": false, "net_moment_μB_per_formula_unit": 1.0, "magnetisation_T": 0.033, "site_moments_μB": {"N1": 0.06, "N2": 0.06, "Cu": 0.65, "O3": 0.06, "O4": 0.06}}, "structure": {"cell": {"a": 5.161, "b": 17.159, "c": 8.071, "beta": 91.15}, "sites": [["N", "2a", 0.0255, 0, 0.256], ["N", "2a", 0.1305, 0.8565, 0.184], ["H", "2a", 0.0198, 0.76, 0.0494], ["H", "2a", 0.0317, 0.1822, 0.405], ["H", "2a", 0.2168, 0.5932, 0.7855], ["H", "2a", 0.2881, 0.2407, 0.6453], ["H", "2a", 0.3897, 0.6784, 0.1564], ["H", "2a", 0.3539, 0.3753, 0.555], ["H", "2a", 0.4313, 0.1286, 0.55], ["H", "2a", 0.4408, 0.4925, 0.4985], ["Cu", "2a", 0.138, 0.4281, 0.8993], ["C", "2a", 0.0457, 0.5737, 0.7176], ["C", "2a", 0.0531, 0.9527, 0.7312], ["C", "2a", 0.0938, 0.1223, 0.3886], ["C", "2a", 0.1284, 0.8666, 0.6898], ["C", "2a", 0.1623, 0.7824, 0.1377], ["C", "2a", 0.2136, 0.9949, 0.8465], ["C", "2a", 0.2391, 0.971, 0.3328], ["C", "2a", 0.2988, 0.8899, 0.2923], ["C", "2a", 0.3141, 0.0927, 0.4676], ["C", "2a", 0.3539, 0.8356, 0.77], ["C", "2a", 0.3683, 0.738, 0.1976], ["C", "2a", 0.3885, 0.0162, 0.44], ["C", "2a", 0.4342, 0.9621, 0.9176], ["C", "2a", 0.455, 0.2725, 0.6929], ["C", "2a", 0.4947, 0.3794, 0.123], ["C", "2a", 0.4889, 0.3493, 0.6438], ["O", "2a", 0.0095, 0.3312, 0.4103], ["O", "2a", 0.1415, 0.4795, 0.3374], ["O", "2a", 0.2907, 0.3539, 0.0479], ["O", "2a", 0.4137, 0.496, 0.9783], ["Cl", "2a", 0.1422, 0.0919, 0.8849], ["Cl", "2a", 0.4406, 0.74, 0.735]], "relaxed_in": "r²SCAN+rVV10", "starting_structure": "a measured one from the Crystallography Open Database"}, "ground_state": {"method": "r²SCAN+rVV10", "program": "dft", "energy_above_hull_meV_per_atom": 318}, "notes_on_the_results": {"notes": ["The lowest orders that were compared lie within 1 meV per magnetic atom of each other, so in this method the crystal would order only below about 10 K, if at all, unless other pairs of spins couple more strongly.", "Its volume ends 6% smaller than in the measured structure from which it began. The calculation leaves out thermal and zero-point expansion.", "The magnetic order is undecided, since the lowest states are too close to rank with confidence. One of them has opposed spins and no net moment, and the values are for another."]}}